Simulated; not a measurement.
{"formula": "CuCoPtS4", "space_group": "Imma", "property": "orbital make-up of the electronic states", "method": {"name": "r²SCAN, with Löwdin's projections of the states", "program": "our DFT code", "known_error": "In our tests on 61 crystals, our DFT code and VASP agreed within 0.05 eV on a centre and 1 point on a share nine times in ten, but another choice of orbitals often changes a share by 10 to 60% of itself, and typically moves a centre by 0.1 eV, or by 0.3 for an early metal's d and 0.7 for a metal's p."}, "notes": ["Our DFT code projects the states on free atoms' orbitals, made orthogonal by Löwdin's method, and our own script averages over energy, so counts and shares are approximate.", "A shell's centre is the mean energy of the middle 80% of its filled states, over all its element's atoms, and its marks are the means around their 10% and 90% points. Its count includes its share of the bonds, so a formally empty shell has one too.", "Energies are from the valence-band top, and states are counted down to −12 eV, or −17 for S 3p. A shell may have gaps between its marks, so its centre is a mean and needn't be a level. Weight in a distant band can pull a mark far out, and the centre too.", "The shares of the highest filled and the lowest empty state are means over any states that are degenerate with them. Those within 0.3 eV can differ, since a flatter band nearby can outweigh that state.", "The rest of the states lies in shells that aren't named, such as most elements' outer s, or in no orbital, as between the atoms. Most metals' empty p shells aren't projected on, so their neighbours' counts and shares take in part of that weight.", "These states are calculated without spin–orbit coupling, which would split Pt 5d.", "The remaining notes are on the crystal's structure and ground state.", "r²SCAN puts Cu's and Ag's filled d levels too high, so such a compound's gap is typically 0.6 to 1.1 eV too narrow, and can close."], "values": {"filled_shells": {"Cu 3d": {"electrons_per_atom": 9.7, "centre_eV": -2.25, "lower_mark_eV": -4.0, "upper_mark_eV": -1.0}, "Co 3d": {"electrons_per_atom": 7.6, "centre_eV": -1.92, "lower_mark_eV": -4.4, "upper_mark_eV": -0.8}, "Pt 5d": {"electrons_per_atom": 8.2, "centre_eV": -4.47, "lower_mark_eV": -6.7, "upper_mark_eV": -2.0}, "S 3p": {"electrons_per_atom": 4.6, "centre_eV": -4.14, "lower_mark_eV": -6.8, "upper_mark_eV": -1.0}}, "shares_within_0.3_eV_of_the_valence_band_top_percent": {"S 3p": 58, "Cu 3d": 21, "Co 3d": 15, "Pt 5d": 3, "the rest": 3}, "shares_within_0.3_eV_of_the_conduction_band_bottom_percent": {"S 3p": 39, "Co 3d": 24, "Pt 5d": 20, "Cu 3d": 5, "the rest": 13}, "shares_of_the_highest_filled_state_percent": {"S 3p": 71, "Cu 3d": 27, "the rest": 2}, "shares_of_the_lowest_empty_state_percent": {"S 3p": 39, "Pt 5d": 33, "Cu 3d": 7, "Co 3d": 4, "the rest": 16}}, "structure": {"cell": {"a": 6.775, "b": 6.952, "c": 9.717}, "sites": [["Cu", "4e", 0, 0.25, 0.6305], ["Co", "4c", 0.25, 0.25, 0.25], ["Pt", "4a", 0, 0, 0], ["S", "8h", 0, 0.0297, 0.2445], ["S", "8i", 0.2369, 0.25, 0.0171]], "relaxed_in": "r²SCAN", "starting_structure": "a calculated one from the Alexandria database"}, "ground_state": {"method": "r²SCAN", "program": "our DFT code", "energy_above_hull_meV_per_atom": 0, "magnetic_order": "none"}, "run_times": {"this_property": ["Our DFT code, r²SCAN single point with density of states (14 atoms, 6×6×6 k-mesh, 12×12×12 k-mesh for the density of states): 32 s on 16 vCPUs (AMD EPYC)."]}}